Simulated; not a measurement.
{"formula": "NaYbS2", "space_group": "R-3m", "property": "relaxed structure and ground state", "method": {"name": "r²SCAN+rVV10", "program": "dft", "spin_orbit_shift_from": {"band gap": "r²SCAN+rVV10+SOC", "formation energy": "r²SCAN+rVV10+SOC"}, "in_general": "The crystal is relaxed with density functional theory in a plane-wave PAW code, using r²SCAN+rVV10, with spin. That is r²SCAN, a meta-GGA functional, with the nonlocal rVV10 term for dispersion forces. DFT starts from a learned potential's guess (PET-MAD or PET-OMat) where that lies near the starting structure, and from the starting structure too where the guess goes far. A few collinear magnetic orders are tried wherever a moment survives, and the relaxation keeps the starting symmetry unless such an order lowers it. All this is at 0 K, for perfectly ordered crystals, without zero-point energy, spin–orbit coupling or a Hubbard U.", "caveats": ["r²SCAN binds trivalent Yb too weakly, by about 0.6 eV for each Yb atom beyond its usual error, and divalent YbCl₂ by 0.4, in our tests against measurement. It also puts Yb's filled 4f levels too high, which narrows the gap of a compound of divalent Yb or closes it.", "The ground state's runs didn't search the filling of the open d or f shell, so a state of lower energy, perhaps with a gap, may have been missed."]}, "notes": ["r²SCAN binds trivalent Yb too weakly, by about 0.6 eV for each Yb atom beyond its usual error, and divalent YbCl₂ by 0.4, in our tests against measurement. It also puts Yb's filled 4f levels too high, which narrows the gap of a compound of divalent Yb or closes it."], "structure": {"cell": {"a": 3.931, "c": 19.37}, "sites": [["Na", "3a", 0, 0, 0], ["Yb", "3b", 0, 0, 0.5], ["S", "6c", 0, 0, 0.2422]], "relaxed_in": "r²SCAN+rVV10", "starting_structure": "a measured one from the Crystallography Open Database", "before_relaxation": {"space_group": "R-3m", "cell": {"a": 3.901, "c": 19.736}, "sites": [["Na", "3a", 0, 0, 0], ["Yb", "3b", 0, 0, 0.5], ["S", "6c", 0, 0, 0.2428]]}}, "values": {"volume_Å3_per_atom": 21.6, "density_g_per_cm3": 5.0, "formation_energy_eV_per_atom": -1.925, "cohesive_energy_eV_per_atom": 4.31, "band_gap_eV": 0.0, "formation_energy_with_spin_orbit_eV_per_atom": -1.949, "band_gap_with_spin_orbit_eV": 0.0, "magnetic_order": "antiferromagnetic", "net_spin_moment_μB_per_formula_unit": 0.0, "largest_atomic_spin_moment_μB": 0.77}, "measured": ["Measured at 293 K: a = 3.901 Å and c = 19.736 Å (Schleid and Lissner, European Journal of Solid State and Inorganic Chemistry 30, 829, 1993; COD 4030532). The relaxed volume is 0.3% smaller. In the measured cell, the relaxed fractional coordinates put every atom within 0.02 Å of its measured place."], "notes_on_the_results": {"notes": ["Relaxed NaYbS₂: space group R-3m, 4 atoms in the primitive cell, 21.60 Å³ per atom, 5.00 g/cm³", "Neighbours: Na has 6 S at 2.88 Å [NaS₆ octahedron, angles 86 to 94°]. Yb has 6 S at 2.70 Å [YbS₆ octahedron, angles 87 to 93°]. S has 3 Yb at 2.70 Å and 3 Na at 2.88 Å. The shortest Na–Na distance is 3.93 Å, Yb–Yb 3.93 Å and Na–Yb 3.95 Å.", "Formation energy: −1.925 eV per atom, from bcc Na (space group Im-3m), fcc Yb (space group Fm-3m) and orthorhombic S₈ (space group Fddd).", "Magnetism: antiferromagnetic, with no net moment. Spins are opposed in 2/3 of the Yb–Yb pairs at 3.93 Å. The spins form alternating (101) layers, 3.4 Å apart. The moments within atomic spheres, whose radii are about 0.4 of each atom's shortest bond and so grow with it, are Yb ±0.77 μB.", "This is the lowest state found from 11 collinear starts. On the structure relaxed from parallel spins, rougher runs with fewer k-points give the states these energies in meV per Yb, by the share of Yb–Yb pairs that are opposed: 2/3 at 3.93 Å, 1/3 at 6.80 Å and 1/3 at 6.87 Å, −8.7; this order (2/3 at 3.93 Å, 2/3 at 6.80 Å and 1/3 at 6.87 Å), −8.4; 2/3 at 3.93 Å, 1/3 at 6.80 Å and 2/3 at 6.87 Å, −8.4; 2/3 at 3.93 Å, 2/3 at 6.80 Å and 2/3 at 6.87 Å, −8.0; parallel, 0. With each relaxed and with the full k-points, this state lies 8.8 meV per Yb below parallel spins. The list leaves out further states, from −1.2 up.", "Band gap (r²SCAN+rVV10): none, so it is a metal. The density of states at the Fermi level, averaged over about 0.1 eV, is 0.47 per eV per atom.", "In r²SCAN+rVV10 it is a metal with spin–orbit coupling and without it. The coupling raises the density of states at the Fermi level by 0.06 per eV per atom, to 0.53.", "Spin moments in μB with the coupling (and without it, on the same k-mesh), given without their signs, and started from the ground state's own along c: Yb 0.69 (0.77). Orbital moments aren't counted.", "In r²SCAN+rVV10 the coupling lowers the formation energy by 0.024 eV per atom, to −1.949."]}, "run_times": {"this_calculation": ["r²SCAN+rVV10 single point, 15 runs: from 3 s (4 atoms, 392 k-points, light settings) to 1.7 min (16 atoms, 128 k-points, spin-polarised, light settings) on 4 vCPUs, summing to 7.9 min.", "r²SCAN+rVV10 single point, 2 runs (spin-polarised): 87 s (8 atoms, 1,568 k-points) and 3.1 min (16 atoms, 784 k-points) on 16 vCPUs (AMD EPYC).", "r²SCAN+rVV10 relaxation, 3 runs (4 atoms, spin-polarised): from 2.0 min (500 k-points, 6 steps) to 2.4 min (3,136 k-points, 4 steps) on 4 vCPUs (Intel Xeon 6975P-C), summing to 6.6 min.", "r²SCAN+rVV10 relaxation (16 atoms, 784 k-points, spin-polarised, 4 steps): 2.2 min on one H100 GPU.", "r²SCAN+rVV10 relaxation (8 atoms, 1,568 k-points, spin-polarised, 4 steps): 1.9 min on 16 vCPUs (AMD EPYC).", "r²SCAN+rVV10 single point with band energies (8 atoms, 1,568 k-points, bands at 366 k-points, spin-polarised): 2.0 min on 16 vCPUs (AMD EPYC).", "r²SCAN+rVV10 single point with density of states (8 atoms, 135 k-points, 1,080-point k-mesh for the density of states, spin-polarised): 3.3 min on 4 vCPUs (Intel Xeon Platinum 8259CL).", "r²SCAN+rVV10+SOC single point with density of states (8 atoms, 135 k-points, 1,080-point k-mesh for the density of states): 22 s on one H100 GPU.", "Together these used 3.4 vCPU-hours and 2.6 min of an H100."]}}